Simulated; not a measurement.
{"formula": "LiSrVF6", "space_group": "P-31c", "property": "effective masses", "method": {"name": "r²SCAN+U without spin–orbit coupling or phonons, as the bare bands' conductivity masses, averaged over each edge's carriers at 300 K", "program": "The DFT code and BoltzTraP2 26.3.1"}, "notes": ["A carrier's mass is the harmonic mean over directions.", "The distance to the next band is the least at one k-point, among the states within 0.1 eV of the edge.", "A density-of-states mass is that of one band with both spins which would hold as many carriers.", "The moments are held in their order, which a real crystal may have lost at 300 K. Another order, even of nearly the same energy, can halve or double a heavy mass.", "Values are capped at 50 mₑ. A heavier mass is only rough, and the interpolation's noise can make it far too light.", "These masses can depend strongly on the U, and with the same U two codes differed by a quarter in one of our tests. Real carriers in such a crystal may hop as small polarons, which are left out.", "The remaining notes are on the crystal's structure and ground state.", "In our tests on five chlorides and bromides, the gap in r²SCAN with a U was up to 1.5 eV too narrow. We have tested no fluoride, whose gap may be several eV too narrow.", "r²SCAN+U can choose the wrong magnetic order, or give one to a crystal that really has none."], "caution": "Some of these results are doubtful; see the notes after them.", "values": {"electron_mass_mₑ": "over 50", "electron_masses_by_direction_mₑ": {"in the ab plane": "over 50", "along c": "over 50"}, "electron_density_of_states_mass_mₑ": 22, "effective_density_of_conduction_states_at_300_K_per_cm3": 2.5e+21, "conduction_bottom_at": "Γ", "distance_to_the_next_conduction_band_of_its_spin_eV": 0.0, "distance_to_the_conduction_bottom_of_the_other_spin_eV": 1.25, "hole_mass_mₑ": "over 50", "hole_masses_by_direction_mₑ": {"in the ab plane": "over 50", "along c": "over 50"}, "hole_density_of_states_mass_mₑ": 25, "effective_density_of_valence_states_at_300_K_per_cm3": 3.1e+21, "valence_top_at": "M", "distance_to_the_next_valence_band_of_its_spin_eV": 0.0, "distance_to_the_valence_top_of_the_other_spin_eV": "over 3"}, "structure": {"cell": {"a": 5.197, "c": 10.466}, "sites": [["Li", "2c", "1/3", "2/3", 0.25], ["Sr", "2b", 0, 0, 0], ["V", "2d", "2/3", "1/3", 0.25], ["F", "12i", 0.0128, 0.3702, 0.6455]], "relaxed_in": "r²SCAN+U (U = 1 eV on V)", "starting_structure": "a calculated one from the Materials Project"}, "ground_state": {"method": "r²SCAN+U", "program": "dft", "energy_above_hull_meV_per_atom": 10, "magnetic_order": "ferromagnetic", "kind_of_order_is_decided_in_this_method": false}, "notes_on_the_results": {"notes": ["Electrons, whose edge lies at Γ: 280 mₑ in the ab plane and 200 along c, with a harmonic mean of 250. Their density-of-states mass, that of one band with both spins which would hold as many carriers as all their valleys do, is 21.8 mₑ. At the edge's own wavevector, the next band of its spin lies 0.03 eV higher. Among the states within 0.1 eV of the edge, that vertical distance falls to zero. The other spin's edge lies about 1.25 eV higher.", "Holes, whose edge lies at M: 69 mₑ in the ab plane and 52 along c, with a harmonic mean of 62. Their density-of-states mass, that of one band with both spins which would hold as many carriers as all their valleys do, is 24.8 mₑ. At the edge's own wavevector, the next band of its spin lies 0.05 eV lower. Among the states within 0.1 eV of the edge, that vertical distance falls to zero. The other spin's edge lies about 3.61 eV lower.", "The gap of these bands, 1.87 eV, is well under HSE06's, 3.72, but HSE06 can overstate the gaps of such compounds, so either may be the nearer.", "The interpolation failed our checks on a uniform k-mesh of 256 points, so these masses are from one of 726, with any finer points near the band edges.", "The remaining notes are on the crystal's structure and ground state.", "The magnetic order is undecided, since the lowest states are too close to rank with confidence."], "on_the_method": {"known_error": "We have no test on magnets or on bands as narrow as its electrons' and holes', whose masses depend strongly on the functional and the U, and whose real carriers often hop as small polarons."}}, "run_times": {"this_property": ["r²SCAN+U single point with band energies, 8 runs (18 atoms, 196 k-points, spin-polarised): from 7 s (bands at 35 k-points) to 50 s (bands at 320 k-points) on 16 vCPUs, summing to 3.8 min.", "BoltzTraP2, band interpolation and Boltzmann transport, 2 runs (18 atoms, 6 bands): 4 s (132 irreducible k-points) and 5 s (44 irreducible k-points) on 4 vCPUs (AMD EPYC).", "Together these used 61 vCPU-minutes."]}}